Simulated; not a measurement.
{"step": "H in the O vacancy → the vacancy + H on a nearby anion, in a cell of charge +1", "site": "a vacancy of O", "place": "6.7 Å into the amorphous InGaZn₄O₇ from interface 2, amorphous InGaZn₄O₇ over amorphous Al₂O₃", "stack": "amorphous Al₂O₃ on amorphous InGaZn₄O₇", "series": ["the reactions of one O vacancy (at O71, a vacancy of O) in a stack of amorphous Al₂O₃ on amorphous InGaZn₄O₇, by the reagent", "the step H in the O vacancy → the vacancy + H on a nearby anion, in a cell of charge +1, at the O vacancy of amorphous InGaZn₄O₇ in a stack of amorphous Al₂O₃ on amorphous InGaZn₄O₇, by its depth at interface 2, amorphous InGaZn₄O₇ over amorphous Al₂O₃"], "model": "The clean cell has 273 atoms and is 11.0 × 11.0 Å in the plane. It repeats 14 Å of amorphous InGaZn₄O₇ and 11 Å of amorphous Al₂O₃, with no vacuum. The periodic stack has 14 Å of amorphous InGaZn₄O₇ and 11 Å of amorphous Al₂O₃, with two abrupt interfaces and no hydrogen. Both glasses were melted and quenched together, with walls to keep their cations from mixing, on the learned potential NEP89, and then annealed on the learned potential PET-MAD, while a restraint kept the layers from polarising along the normal. This one was chosen from 10 that r²SCAN relaxed, by their energies, gaps, built-in fields and odd coordinations. r²SCAN aged it by keeping whichever of 490 local disturbances lowered it, and relaxed its atoms and its period at a fixed area. The disorder of so small a cell leaves a built-in field of about 0.6 V/nm in the amorphous Al₂O₃, in r²SCAN. It is one model of many possible local structures.", "method": "Plane-wave PAW DFT in our DFT code, with waves that fade out about a cutoff of 510 eV and end at 561, the one k-point (¼, ¼, ¼) and 0.01 eV of Gaussian smearing. A model of springs sketched routes for this step, with its possible partners and the sides from which they meet. A learned potential followed those, and proposed 4 routes. The meta-GGA r²SCAN took a single point at each one's top, and relaxed the ends of the lowest 3, with all atoms free in a fixed lattice. It ran a climbing-image nudged elastic band of five inner images on 1 of them. The screened hybrid HSE06 then relaxed that route's ends and band again. The values in the double range-separated hybrid HISS are single points on HSE06's structures. A charge's periodic images are removed by this study's own solution of Komsa and Pasquarello's model for layered dielectrics. A band edge is the bulk's in the same functional, lined up by the potential in its layer. Every functional's start, top and end were solved with a search for lower electronic states. This is one step at one site of one model, and another mechanism can be lower. The energies have no vibrations, tunnelling or temperature.", "known_errors": "Against 10 measured activation energies of H₂'s reaction with dangling bonds and of the H's loss, with zero-point terms, HSE06 was 0.35 eV off on average (16% of their size). That missed our marks, but beat predicting no change between like cases. The others' mean misses were: HISS 0.36 eV (17%), r²SCAN 0.39 eV (18%). At the Si and Ge of a channel, its barriers counted from H₂ in the gas were on average 0.33 eV too low (21%), and its energies to free an H atom 0.48 eV too high (18%). Some of the measured barriers count from H₂ dissolved in the oxide, which could move that first error by 0.1 eV (6%) either way. Those are all in Si, SiGe, SiC or SiO₂, and no other material's, passivant's or step's energy was checked. In 162 cases drawn at random, a wider search from another seed found a top over 0.1 eV lower in r²SCAN for 11, by up to 1.05 eV (65% of its barrier). In 124 cases, VASP's r²SCAN barrier on the same structures differed by 0.01 eV on average (0.9%).", "notes": ["In r²SCAN another route's end, with the products placed otherwise, lies 0.06 eV under this one's, so the barrier from there is that much higher.", "The two paths differ in whether Zn47–O108, Zn40–O136, Zn47–O139 and Zn60–O253 change, so some of the functionals' spread may come from that."], "conventions": "The reaction energy is the end's less the start's. Each is this route's own local minimum, with the reactants or the products side by side, and their lowest form can lie well under it. Atoms keep their numbers in the clean stack, but for added ones and the site's own H, which follow those, and z runs across the layers. Each near atom is given in one periodic image, so a bond may cross the cell's edge. An IAO charge is an atom's charge in our DFT code's intrinsic atomic orbitals. This thin cell's gap is wider than the bulk's, so it can hold a carrier on atoms that it would leave in a thick layer.", "bonds_in_HSE06": {"broken": ["Ga2–H274", "In13–O86", "In18–H274", "In20–O139", "Zn32–O271", "Zn47–O108"], "formed": ["Ga2–In18", "Zn40–O136", "Zn47–O139", "Zn60–O253", "O86–H274"]}, "barrier_eV": {"HSE06": 1.44, "HISS": 1.75, "r²SCAN": 1.34}, "reverse_barrier_eV": {"HSE06": 1.69, "HISS": 1.77, "r²SCAN": 1.56}, "reaction_energy_eV": {"HSE06": -0.25, "HISS": -0.02, "r²SCAN": -0.22}, "agreement_of_the_functionals": {"spread_of_the_barrier": "0.41 eV, or 28% of HSE06's barrier", "all_give_the_reaction_energy_one_sign": true}, "paths": {"HSE06": {"distance_along_it_angstrom": [0.0, 0.9, 1.71, 2.36, 3.24, 3.95, 4.73], "uncorrected_energy_eV": [0.0, 0.33, 1.45, 0.33, 0.06, -0.15, -0.22], "lengths_angstrom": {"Ga2–In18": [3.4, 3.35, 3.17, 2.98, 2.89, 2.88, 2.88], "Ga2–H274": [1.71, 1.65, 1.87, 2.3, 2.88, 3.37, 3.61], "In13–O86": [2.35, 2.71, 3.03, 3.06, 2.99, 3.02, 3.1], "In18–H274": [2.09, 2.24, 2.54, 2.67, 2.9, 3.35, 3.63], "In20–O139": [2.28, 2.32, 2.32, 2.33, 2.39, 2.46, 2.82], "Zn32–O271": [2.14, 2.21, 2.26, 2.32, 2.34, 2.4, 2.57], "Zn40–O136": [2.61, 2.63, 2.64, 2.65, 2.59, 2.46, 2.23], "Zn47–O108": [2.08, 2.12, 2.14, 2.16, 2.2, 2.25, 2.48], "Zn47–O139": [2.41, 2.33, 2.33, 2.32, 2.24, 2.17, 2.03], "Zn60–O253": [2.62, 2.42, 2.39, 2.35, 2.29, 2.26, 2.19], "O86–H274": [3.25, 2.51, 1.47, 0.98, 0.96, 0.97, 0.99]}}, "r²SCAN": {"distance_along_it_angstrom": [0.0, 0.83, 1.64, 2.33, 3.0, 3.78, 4.49], "uncorrected_energy_eV": [0.0, 0.3, 1.35, 0.36, 0.14, -0.12, -0.2], "lengths_angstrom": {"Ga2–In18": [3.36, 3.31, 3.12, 2.93, 2.86, 2.85, 2.84], "Ga2–H274": [1.69, 1.64, 1.85, 2.31, 2.76, 3.32, 3.58], "In13–O86": [2.36, 2.67, 3.01, 3.02, 2.98, 3.03, 3.1], "In18–H274": [2.06, 2.22, 2.55, 2.7, 2.87, 3.34, 3.64], "In20–O139": [2.34, 2.37, 2.38, 2.39, 2.43, 2.47, 2.72], "Zn32–O271": [2.16, 2.21, 2.27, 2.32, 2.32, 2.39, 2.56], "O86–H274": [3.2, 2.5, 1.48, 0.98, 0.97, 0.97, 0.99]}}}, "hydrogen's_vibrations_in_r²SCAN": {"moving_atoms_with_all_others_held": ["H274"], "harmonic_modes_per_cm": {"start": [623, 891, 1430], "top": ["1213i", 827, 1132], "end": [860, 1072, 3083]}, "zero_point_energy_to_add_eV": {"barrier": {"H": -0.061, "D": -0.043}, "reverse_barrier": {"H": -0.189, "D": -0.134}, "reaction_energy": {"H": 0.128, "D": 0.091}}}, "rates": {"about": "Estimates as (kT/h) exp(−barrier/kT), with any zero-point term above, and with no entropy or tunnelling. They are for atoms that already lie as at that end, so the supply of a reactant isn't in them. A barrier under 0.15 eV has none, nor has a path with no top between its ends, or an end that is held or that lies over a dip. The isotope ratio is from the harmonic partition functions of the modes above. An error of 0.1 eV is a factor of 18 at 125 °C, and of 6 at 400 °C.", "forward at 125 °C": {"log10_per_second": {"HSE06": -4.5, "HISS": -8.5, "r²SCAN": -3.3}, "spread_in_decades": 5.2, "rate_over_that_with_D_for_every_moving_H": 1.8}, "forward at 400 °C": {"log10_per_second": {"HSE06": 2.8, "HISS": 0.5, "r²SCAN": 3.6}, "spread_in_decades": 3.1, "rate_over_that_with_D_for_every_moving_H": 1.6}, "reverse at 125 °C": {"log10_per_second": {"HSE06": -6.1, "HISS": -7.1, "r²SCAN": -4.4}, "spread_in_decades": 2.7, "rate_over_that_with_D_for_every_moving_H": 5.0}, "reverse at 400 °C": {"log10_per_second": {"HSE06": 1.9, "HISS": 1.3, "r²SCAN": 2.9}, "spread_in_decades": 1.6, "rate_over_that_with_D_for_every_moving_H": 2.6}}, "electrons_in_HSE06": {"gap of amorphous InGaZn₄O₇, eV": 2.47, "start": {"iao_charges": {"H274": -0.24, "Ga2": 0.81, "Zn56": 1.46, "In18": 1.09, "O86": -1.11}, "localised orbitals over the valence edge of amorphous InGaZn₄O₇": [{"eV": 3.6, "spin": "both", "filling": 0.0, "largest_shares": {"In18": 0.09, "H274": 0.06, "O224": 0.04, "Ga2": 0.03}}]}, "top": {"iao_charges": {"H274": 0.09, "Ga2": 0.57, "Zn56": 1.45, "In18": 0.99, "O86": -1.06}, "localised orbitals over the valence edge of amorphous InGaZn₄O₇": [{"eV": 0.09, "spin": "both", "filling": 1.0, "largest_shares": {"O86": 0.19, "H274": 0.18, "Ga2": 0.1, "O105": 0.06}}, {"eV": 3.53, "spin": "both", "filling": 0.0, "largest_shares": {"In18": 0.16, "O224": 0.05, "H274": 0.05, "O105": 0.04}}]}, "end": {"iao_charges": {"H274": 0.34, "Ga2": 0.55, "Zn56": 1.44, "In18": 0.74, "O86": -0.97}, "localised orbitals over the valence edge of amorphous InGaZn₄O₇": [{"eV": 0.38, "spin": "both", "filling": 1.0, "largest_shares": {"In18": 0.17, "Ga2": 0.16, "O105": 0.1, "Zn56": 0.07}}]}}, "ends_in_HSE06": {"start": [{"atom": "H274", "bonds_angstrom": {"Ga2": 1.71, "In18": 2.094}, "bond_angles_degrees": [126.2]}, {"atom": "Ga2", "bonds_angstrom": {"H274": 1.71, "O208": 1.799, "O119": 1.802, "O121": 1.849}, "bond_angles_degrees": [96.9, 108.2, 109.6, 111.4, 111.6, 118.0]}, {"atom": "Zn56", "bonds_angstrom": {"O93": 1.853, "O125": 1.869, "O121": 1.985}, "bond_angles_degrees": [111.3, 117.2, 126.4]}, {"atom": "In18", "bonds_angstrom": {"O224": 2.088, "H274": 2.094, "O99": 2.106, "O105": 2.112, "O108": 2.144}}, {"atom": "O86", "bonds_angstrom": {"Zn51": 1.959, "Zn36": 2.014, "In16": 2.049, "In13": 2.351}, "bond_angles_degrees": [83.4, 91.7, 93.7, 102.0, 113.7, 151.5]}], "end": [{"atom": "H274", "bonds_angstrom": {"O86": 0.987}}, {"atom": "Ga2", "bonds_angstrom": {"O208": 1.825, "O119": 1.843, "O121": 1.9, "In18": 2.883}, "bond_angles_degrees": [97.0, 102.4, 103.8, 106.6, 117.6, 126.8]}, {"atom": "Zn56", "bonds_angstrom": {"O93": 1.873, "O125": 1.89, "O121": 2.029}, "bond_angles_degrees": [106.7, 112.9, 120.5]}, {"atom": "In18", "bonds_angstrom": {"O99": 2.193, "O108": 2.205, "O224": 2.205, "O105": 2.244, "Ga2": 2.883}}, {"atom": "O86", "bonds_angstrom": {"H274": 0.987, "Zn51": 2.106, "Zn36": 2.12, "In16": 2.165}, "bond_angles_degrees": [87.7, 89.2, 98.6, 114.2, 117.9, 143.1]}]}, "near_atoms_in_HSE06_angstrom": {"start": {"H274": [-1.12, -0.61, 0.17], "O86": [1.86, 0.34, -0.68], "Ga2": [-0.82, -0.42, 1.84], "Zn51": [1.94, 0.84, 1.22], "In16": [0.87, -0.42, -2.3], "In18": [-2.34, 0.63, -1.0], "O119": [0.36, 0.84, 2.35], "O99": [-0.72, 1.14, -2.25], "O121": [-0.16, -2.13, 2.14], "Zn57": [-0.39, 2.53, 1.53], "O105": [-2.16, 1.88, 0.69], "Zn56": [-1.19, -2.87, 0.61], "Zn35": [-0.09, 3.04, -1.63], "O106": [0.54, 3.44, 0.14], "O83": [-0.51, -1.83, -2.89], "O208": [-2.37, -0.26, 2.73], "Zn36": [3.06, 1.45, -1.85], "O112": [3.51, -0.23, 1.44], "O271": [2.84, -1.7, -2.39], "O224": [-3.45, -0.83, -2.0], "In13": [3.74, -1.06, -0.55], "O125": [-3.02, -2.81, 0.93], "O97": [2.28, 0.65, -3.47], "O103": [2.86, 2.46, 1.84], "O108": [-3.76, 2.07, -1.71], "Zn54": [2.63, 3.87, 0.55], "O85": [3.65, 3.1, -1.12], "In15": [-0.58, -2.58, 4.31], "O131": [4.88, 0.74, -1.42], "Zn40": [0.07, 5.29, 0.74], "Zn60": [-1.66, -4.93, -1.59], "O253": [-1.96, 5.19, 0.85], "Zn47": [-3.21, 3.45, -3.16], "Zn32": [3.6, -3.64, -2.88], "O136": [2.36, 5.46, -0.51], "O139": [-5.07, 2.32, -4.17], "In20": [4.89, 1.59, -6.07]}, "top, those over 0.1 Å from the start": {"H274": [0.0, 0.0, 0.0], "O86": [1.32, 0.39, -0.54], "Ga2": [-0.76, -0.34, 1.68], "Zn51": [1.95, 0.79, 1.31], "O119": [0.38, 0.88, 2.47], "O121": [-0.09, -2.05, 2.13], "Zn56": [-1.08, -2.84, 0.63], "O208": [-2.31, -0.24, 2.65], "Zn36": [2.98, 1.36, -1.74], "O112": [3.55, -0.23, 1.28], "In13": [3.89, -1.22, -0.6], "O125": [-2.93, -2.76, 0.91], "O85": [3.62, 3.01, -1.09], "O131": [4.81, 0.65, -1.44], "Zn60": [-1.68, -4.97, -1.5], "O253": [-1.98, 5.26, 0.74]}, "end, those over 0.1 Å from the start": {"H274": [1.14, 1.68, -0.48], "O86": [1.58, 0.81, -0.61], "Ga2": [-0.9, -0.36, 1.68], "Zn51": [1.97, 0.71, 1.45], "In16": [0.79, -0.33, -2.28], "In18": [-2.24, 0.39, -0.76], "O121": [-0.12, -2.05, 2.08], "O105": [-2.13, 1.95, 0.85], "Zn56": [-1.12, -2.6, 0.4], "Zn35": [-0.21, 3.05, -1.72], "O106": [0.57, 3.3, 0.05], "Zn36": [3.15, 1.43, -1.89], "O112": [3.55, -0.27, 1.27], "O271": [2.62, -1.58, -2.24], "O224": [-3.47, -0.95, -2.01], "In13": [3.93, -1.21, -0.61], "O125": [-2.93, -2.81, 0.9], "O108": [-3.73, 1.86, -1.42], "Zn54": [2.79, 3.83, 0.58], "O85": [3.73, 3.04, -1.08], "In15": [-0.56, -2.52, 4.22], "O131": [4.85, 0.6, -1.46], "Zn40": [0.3, 5.3, 0.6], "Zn60": [-1.71, -4.95, -1.38], "O253": [-1.83, 5.23, 0.64], "Zn32": [3.64, -3.83, -2.98], "O136": [2.25, 5.42, -0.47], "O139": [-4.87, 2.46, -3.88], "In20": [4.77, 1.5, -6.15]}}, "run_times": ["r²SCAN relaxation in our DFT code (273 atoms): 41 s on 16 vCPUs (AMD EPYC).", "r²SCAN single point with a search for lower states in our DFT code, 4 runs (273 atoms): 156 to 305 s each on 16 vCPUs (AMD EPYC, Intel Xeon).", "sketches of the reaction's routes from a model of springs: 4 s on 2 vCPUs (AMD EPYC).", "searches for saddles and their ends with a learned potential, and not DFT (273 atoms): 42 s on one shared H100.", "r²SCAN single point in our DFT code, 4 runs (273 atoms): 43 to 70 s each on 16 vCPUs (AMD EPYC, Intel Xeon).", "r²SCAN relaxation of a reaction's end in our DFT code, 6 runs (273 atoms): 96 to 227 s each on 16 vCPUs (AMD EPYC, Intel Xeon).", "r²SCAN elastic band in our DFT code (273 atoms): 1,282 s on 16 vCPUs (Intel Xeon).", "HSE06 relaxation in our DFT code (273 atoms): 400 s on 16 vCPUs (AMD EPYC).", "HSE06 single point with a search for lower states in our DFT code (273 atoms): 607 s on 32 vCPUs (AMD EPYC).", "HSE06 relaxation of a reaction's end in our DFT code, 2 runs (273 atoms): 20 to 23 s each on one H200.", "HSE06 elastic band in our DFT code (273 atoms): 106 s on one H200.", "HSE06 single point with a search for lower states in our DFT code, 3 runs (273 atoms): 37 to 45 s each on one H200.", "HISS single point with a search for lower states in our DFT code, 3 runs (273 atoms): 54 to 95 s each on one H200.", "HISS single point with a search for lower states in our DFT code (273 atoms): 625 s on 32 vCPUs (AMD EPYC).", "r²SCAN displacements of hydrogen in our DFT code, 3 runs (273 atoms): 177 to 368 s each on 16 vCPUs (AMD EPYC, Intel Xeon)."]}